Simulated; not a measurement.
{"step": "Si(CH3)2* → SiCH3* + CH3*", "face": "η₂-CuAl(001)", "about": "Part of a network of reactions for the thermal atomic layer deposition of CuAl on itself. The slab was cut from the crystal at rev-vdW-DF2's lattice (a = 12.064, b = 4.085, c = 6.914 Å), and is 11.3 Å thick, with its lowest 70% of atoms held and Al and Cu outermost. That cell is monoclinic, with β = 124.9°. In rev-vdW-DF2 it had the lowest surface energy of 43 endings of 6 low-index faces that aren't polar, each in its smallest cell, at chemical potentials midway between those of the film's equilibria with its two neighbouring solids. In rev-vdW-DF2's tests of this slab with Cl, CO and an adatom, a finer k-mesh than the energies' moved an energy of adsorption by up to 0.02 eV (1.6%), a wider cell (where the site was the same) by 0.01 eV (1.1%), and more held layers by 0.05 eV (3.6%), where the percentages are of those energies' mean size. The film is taken to be this form of the crystal, though it may grow in another, or be amorphous.", "method": "Plane-wave PAW DFT in our DFT code. rev-vdW-DF2 made the structures and vibrations, from starts that learned potentials proposed, and r²SCAN+rVV10, optB88-vdW and RPBE are single points on those structures. optB88-vdW is close kin to rev-vdW-DF2, so their agreement shows little, and RPBE has no dispersion, so it binds large fragments too weakly. A star marks what is adsorbed. Each fragment is alone in its cell on a clean face, where a film that grows is crowded and rough. Energies are electronic, with no zero-point energy unless they say so. The slab is Al60Cu55, with its lowest 80 atoms held, in a cell of 1.23 nm² by 27.5 Å, with a dipole correction. Its k-mesh is 2×2 shifted for structures and 3×3 shifted for energies, which are extrapolated from a Gaussian smearing of 0.2 eV. Each energy had a search for lower electronic states. rev-vdW-DF2's also tested for a magnet, and the other methods have spin only where it found one. Wavenumbers are with the slab held still, so by the reduced mass the stretch of a bond to one of its atoms is too low, by up to about half where that atom is much the lighter. Reactants and products are each at their lowest found, and apart, from runs that aren't among those timed here. Atoms count as bonded within 1.22 times the sum of their covalent radii plus 0.1 Å, and hollows of different stacking aren't told apart.", "search": "The learned potential PET-MAD began 18 scans and 40 guesses with the bonds half made, and refined the lowest, which it also tried at 24 other places. Another learned potential climbed from 32 copies of the lowest tops. DFT tried 4 of the lowest paths, and a lower one may exist. Moves between sites and conformers are taken to be faster than the step. One calculator jumped between all these structures, which is the likely cause of any warning on its trajectory's energy.", "known_errors": ["Against 15 barriers of small molecules on Ru, Rh, Ir and NiAl, derived from measurements (three are those of functionals that match molecular beams, one of them RPBE), the mean absolute error was 0.41 eV (46% of the mean size) in rev-vdW-DF2, 0.50 (55%) in r²SCAN+rVV10, 0.35 (39%) in optB88-vdW and 0.16 (18%) in RPBE. On average rev-vdW-DF2 put the 7 from the gas 0.56 eV (77%) too low, the 5 splittings on the surface 0.29 eV (31%) too low and the 3 recombinations 0.28 eV (22%) too high. In rev-vdW-DF2, 29 differences between them of over 0.2 eV (0.87 on average) were 58% off, and 86% had the right sign. So rev-vdW-DF2 missed our pass mark (0.2 eV and 25%, with differences under 50% off and 85% right in sign). RPBE met it. Trends between faces are barely tested. No measured case had a halogen, a precursor or a large ligand, or was on Mo or a silicide.", "A random 162 steps were searched again on PET-MAD alone, about three times as hard and from another seed. In rev-vdW-DF2 its top was over 0.1 eV lower (about 14% of a typical barrier) in 24, and that much higher in 11. Only 10 of the lower ones were converged saddles that lead to the products, and those were at most 0.5 eV lower.", "As a test of the program alone, VASP made r²SCAN+rVV10 single points on the same structures for 1099 steps of smaller fragments without spin. Its barriers differed from our DFT code's by a mean 0.004 eV (0.6% of their mean size), and by at most 0.03."], "outcome": "The top is a saddle that was converged on DFT's forces, with a negative curvature along its mode. DFT relaxations from its two sides gave the structures before and after it. Those could stop at 0.05 eV/Å, so either may be a shelf and no true minimum.", "top_above_the_reactants_eV": {"rev-vdW-DF2": 0.79, "r²SCAN+rVV10": 0.68, "optB88-vdW": 0.9, "RPBE": 0.93, "range": "0.25 eV, 30% of their mean size (0.22 eV without RPBE)"}, "reaction_energy_eV": {"rev-vdW-DF2": -0.33, "r²SCAN+rVV10": -0.39, "optB88-vdW": -0.32, "RPBE": -0.38, "range": "0.07 eV, 20% of their mean size (0.07 eV without RPBE)", "signs": "agree"}, "rates": {"about": "By transition-state theory, at kT/h over the highest in free energy of the top and the two sides, with no tunnelling, diffusion or count of equivalent paths. Where two fragments meet, a constant is per site, and is to be multiplied by both coverages. The adsorbate's atoms vibrate harmonically on a rigid slab, with imaginary modes and those under 50 cm⁻¹ raised to that, which understates the entropy of what is loosely bound.", "°C": [200, 300, 400], "forward": {"rev-vdW-DF2_zero_point_change_to_the_top_eV": -0.04, "rev-vdW-DF2_prefactor_over_the_top_at_300_°C_per_s": "3.2e+12", "log10_rate_constant_per_s": {"rev-vdW-DF2": [4.5, 5.9, 6.9], "r²SCAN+rVV10": [5.7, 6.9, 7.8], "optB88-vdW": [3.4, 5.0, 6.1], "RPBE": [3.0, 4.7, 5.9], "range": [2.7, 2.2, 1.9], "range_without_RPBE": [2.3, 1.9, 1.7]}}, "backward": {"rev-vdW-DF2_zero_point_change_to_the_top_eV": 0.0, "rev-vdW-DF2_prefactor_over_the_top_at_300_°C_per_s": "7.3e+11", "log10_rate_constant_per_s": {"rev-vdW-DF2": [-0.1, 2.0, 3.5], "r²SCAN+rVV10": [0.6, 2.5, 3.9], "optB88-vdW": [-1.1, 1.2, 2.8], "RPBE": [-2.1, 0.4, 2.1], "range": [2.7, 2.1, 1.8], "range_without_RPBE": [1.7, 1.3, 1.1]}}}, "in_rev-vdW-DF2": {"apart": {"Si(CH3)2*": "Si to 2 Al", "CH3*": "C to 1 Al", "SiCH3*": "Si to 3 Al and 1 Cu"}, "along_the_path": {"before": {"eV_against_the_top_on_the_structures_mesh": -0.43, "parting_Si5–C6_Å": 1.92, "bonded": "Si to 3 Al and 2 Cu"}, "top": {"eV_against_the_top_on_the_structures_mesh": 0.0, "parting_Si5–C6_Å": 2.41, "bonded": "Si to 3 Al and 2 Cu; C to 1 Al"}, "after": {"eV_against_the_top_on_the_structures_mesh": -0.44, "parting_Si5–C6_Å": 3.32, "bonded": "Si to 3 Al and 2 Cu; C to 1 Al"}}, "at_the_top": {"bonds_to_the_slab_Å": {"Si5–Al(s)": [2.5, 2.54, 2.76], "Si5–Cu(s)": [2.5, 2.65], "C6–Al(s)": [2.14]}, "own_bonds_Å": {"C1–H2": 1.1, "C1–H3": 1.1, "C1–H4": 1.1, "C1–Si5": 1.91, "Si5–C6": 2.41, "C6–H7": 1.1, "C6–H8": 1.1, "C6–H9": 1.11}, "bader_charge_e": -1.07, "bader_charges_e": {"C1": -0.67, "H2": 0.02, "H3": 0.02, "H4": 0.02, "Si5": 0.17, "C6": -0.69, "H7": 0.02, "H8": 0.02, "H9": 0.02}, "work_function_eV": {"clean": 4.09, "with_it": 3.88}, "d_band_centre_of_the_bonded_atoms_when_clean_eV": -3.68, "largest_move_of_a_slab_atom_Å": 0.45, "wavenumbers_cm-1": "214i 85 104 136 144 167 182 227 237 366 561 637 670 740 740 1147 1207 1376 1382 1395 1399 2906 2937 2984 3017 3030 3040", "structure_Å": "C1 0.00 0.00 3.06; H2 0.35 1.00 3.37; H3 -0.73 -0.38 3.80; H4 0.86 -0.68 3.04; Si5 -0.78 0.04 1.32; C6 -2.65 1.25 2.24; H7 -2.09 1.86 2.96; H8 -2.86 0.25 2.66; H9 -3.64 1.71 2.10; Cu(s) -0.78 0.11 -1.33; Al(s) -2.25 1.79 0.21; Al(s) 1.50 -0.28 -0.22; Cu(s) 0.34 1.89 0.06; Al(s) -1.90 -1.91 0.24"}}, "run_times": ["a search for a fragment's poses with the learned potential PET-MAD (124 atoms): 662 s on 16 vCPUs (AMD EPYC).", "a search for a step's saddles with the learned potential PET-MAD (124 atoms): 1,925 s on 16 vCPUs (AMD EPYC).", "rev-vdW-DF2 search for a saddle and its ends in our DFT code, with the learned potential PET-MAD choosing the steps, 2 runs (124 atoms): 1,019 to 1,363 s each on 16 vCPUs (Intel Xeon).", "rev-vdW-DF2 relaxation of a slab in our DFT code (115 atoms): 109 s on 16 vCPUs (Intel Xeon).", "rev-vdW-DF2 single point on a slab in our DFT code, with a search for lower electronic states, 3 runs (115 to 124 atoms): 61 to 1,336 s each on 16 vCPUs (Intel Xeon).", "r²SCAN+rVV10 single point on a slab in our DFT code, with a search for lower electronic states, 2 runs (115 to 124 atoms): 171 to 176 s each on 16 vCPUs (AMD EPYC).", "optB88-vdW single point on a slab in our DFT code, with a search for lower electronic states, 2 runs (115 to 124 atoms): 122 to 266 s each on 16 vCPUs (Intel Xeon).", "RPBE single point on a slab in our DFT code, with a search for lower electronic states, 2 runs (115 to 124 atoms): 43 to 70 s each on 16 vCPUs (AMD EPYC).", "searches for saddles and their ends with a learned potential, and not DFT (124 atoms): 20 s on one shared H100.", "rev-vdW-DF2 force constants of an adsorbate by finite differences in our DFT code, 2 runs (124 atoms): 813 to 1,292 s each on 16 vCPUs (AMD EPYC, Intel Xeon)."]}